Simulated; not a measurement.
{"formula": "Cu5NiS4", "space_group": "Pmmn", "property": "band gap", "method": {"name": "HSE06, without phonons or spin–orbit coupling", "program": "dft", "known_error": "In our tests HSE06 left no gap in two magnets that are measured to have one of about 1 eV or more."}, "notes": ["The calculation keeps the crystal's symmetry, so it could miss a gap that needs orbitals or charges to order, or atoms to pair.", "The remaining notes are on the crystal's structure and ground state.", "r²SCAN can give a metal moments that are too large, or that the real one lacks, and can choose the wrong order."], "values": {"band_gap_eV": 0.0}, "structure": {"origin_choice": 2, "cell": {"a": 7.521, "b": 7.671, "c": 5.398}, "sites": [["Cu", "2a", 0.25, 0.25, 0.231], ["Cu", "8g", -0.0088, 0.0225, 0.7499], ["Ni", "2b", 0.25, 0.75, 0.7247], ["S", "4e", 0.25, 0.4929, 0.5146], ["S", "4f", 0.5125, 0.25, 0.0189]], "relaxed_in": "r²SCAN", "starting_structure": "a calculated one from the Alexandria database"}, "ground_state": {"method": "r²SCAN", "program": "dft", "energy_above_hull_meV_per_atom": 64, "band_gap_eV": 0.0, "magnetic_order": "antiferromagnetic"}, "run_times": {"this_property": ["HSE06 single point with band energies (20 atoms, 54 k-points, bands at 12 k-points, spin-polarised): 5.8 min on 16 vCPUs (Intel Xeon).", "HSE06 single point with band energies (20 atoms, 54 k-points, bands at 12 k-points, spin-polarised): 3.1 min on 32 vCPUs (Intel Xeon).", "PBEsol+U single point, 2 runs (20 atoms, 12 k-points, spin-polarised): 23 to 24 s each on 4 vCPUs (Intel Xeon).", "PBEsol+U search for the lowest filling of the orbitals (20 atoms, 12 k-points, spin-polarised, light settings): 66 s on 4 vCPUs (Intel Xeon).", "Together these used 3.3 vCPU-hours."]}}